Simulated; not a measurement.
{"formula": "BaMgAsF", "space_group": "P4/nmm", "property": "Bader charges", "method": {"name": "r²SCAN, with Bader's analysis of the density", "program": "our DFT code", "known_error": "In our tests on over 100 crystals, our DFT code's and VASP's mean charges of an element differed by 0.01 e in the median, and by about 0.3 e at most, in perchlorates, where our DFT code's match a calculation with all the electrons."}, "notes": ["A Bader charge is not an oxidation state: in a salt it's usually smaller, and in an alloy it also counts how the atoms share the space.", "Our own script averages the atoms' charges, and gives any maximum of the density on a bond between two like atoms of a non-metal or metalloid to those atoms.", "The remaining notes are on the crystal's structure and ground state.", "The gap in r²SCAN is typically 20 to 30% too narrow, by our tests."], "values": {"mean_charges_e": {"Ba": 1.57, "Mg": 1.58, "As": -2.29, "F": -0.86}, "mean_basin_volumes_Å3": {"Ba": 25.9, "Mg": 6.7, "As": 44.9, "F": 15.4}}, "structure": {"origin_choice": 2, "cell": {"a": 4.397, "c": 9.608}, "sites": [["Ba", "2c", 0.25, 0.25, 0.346], ["Mg", "2a", 0.75, 0.25, 0], ["As", "2c", 0.25, 0.25, 0.8401], ["F", "2b", 0.75, 0.25, 0.5]], "relaxed_in": "r²SCAN", "starting_structure": "a calculated one, made by putting other elements into a structure from the Materials Project or the Crystallography Open Database and relaxing it with the learned potential PET-OMat"}, "ground_state": {"method": "r²SCAN", "program": "our DFT code", "energy_above_hull_meV_per_atom": 0, "magnetic_order": "none"}, "run_times": {"this_property": ["Our DFT code, r²SCAN single point with Bader charges (8 atoms, 196 k-points): 8 s on 4 vCPUs (AMD EPYC)."]}}